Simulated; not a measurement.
{"formula": "Fe2CoGa", "space_group": "F-43m", "property": "Bader charges", "method": {"name": "r²SCAN, with Bader's analysis of the density", "program": "our DFT code", "known_error": "In our tests on over 100 crystals, our DFT code's and VASP's mean charges of an element differed by 0.01 e in the median, and by about 0.3 e at most, in perchlorates, where our DFT code's match a calculation with all the electrons."}, "notes": ["Sites are numbered by element in the order of the structure's list, and are given only where an element's atoms differ by 0.05 e or more.", "A Bader charge is not an oxidation state: in a salt it's usually smaller, and in an alloy it also counts how the atoms share the space.", "Our own script averages the atoms' charges, and gives any maximum of the density on a bond between two like atoms of a non-metal or metalloid to those atoms.", "Electrons between the atoms, as in an electride, count as an atom's unless the density has a maximum there.", "The remaining notes are on the crystal's structure and ground state.", "r²SCAN puts the magnetic metals Cr, Fe and Co too low in energy beside many of their compounds, so one that has been made can seem unstable, most of all where that element is among its competing phases.", "r²SCAN can give a metal moments that are too large, or that the real one lacks, and can choose the wrong order."], "structure": {"cell": {"a": 5.728}, "sites": [["Fe", "4a", 0, 0, 0], ["Fe", "4c", 0.25, 0.25, 0.25], ["Co", "4b", 0.5, 0.5, 0.5], ["Ga", "4d", 0.75, 0.75, 0.75]], "relaxed_in": "r²SCAN", "starting_structure": "a calculated one from the Materials Project"}, "values": {"mean_charges_e": {"Fe": 0.1, "Co": -0.28, "Ga": 0.08}, "charges_of_unlike_sites_e": {"Fe1": 0.02, "Fe2": 0.18}, "mean_basin_volumes_Å3": {"Fe": 11.4, "Co": 12.0, "Ga": 12.2}}, "ground_state": {"method": "r²SCAN", "program": "our DFT code", "energy_above_hull_meV_per_atom": 69, "magnetic_order": "ferromagnetic"}, "run_times": {"this_property": ["Our DFT code, r²SCAN single point with Bader charges (4 atoms, 17×17×17 k-mesh, spin-polarised): 72 s on 4 vCPUs (AMD EPYC)."]}}